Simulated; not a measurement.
{"formula": "MgVF6", "space_group": "C2/m", "property": "band gap", "method": {"name": "HSE06, without phonons or spin–orbit coupling", "program": "dft", "known_error": "In our tests on 44 magnetic insulators of 3d metals, HSE06 missed the measured gap, mostly an edge of absorption, by 0.7 eV on average, and was usually too wide."}, "notes": ["The least direct gap is taken within one spin.", "HSE06's band edges were sought on its k-mesh, at points where the ground state's bands lie at or near their edges, and where its own levels pointed to a narrower gap. So a place that symmetry doesn't fix is usually taken from those bands, and is only rough.", "Excitations within a partly filled d shell can absorb light far below this gap.", "Coordinates of k are in the reciprocal axes of the conventional cell.", "The remaining notes are on the crystal's structure and ground state.", "r²SCAN+U can choose the wrong magnetic order, or give one to a crystal that really has none.", "A U can give moments to a compound with one d electron that really has none, as it does the metal SrVO₃, and VO₂, whose ions really pair."], "caution": "The crystal's structure or ground state is in some doubt; see the notes after the results.", "values": {"band_gap_eV": 3.3, "gap_type": "indirect, but nearly direct", "valence_top_at": "near k = (1.06, 0, −0.28)", "conduction_bottom_at": "Γ", "least_direct_gap_eV": 3.32, "least_direct_gap_at": "zone-boundary point k = (1, 0, 0)", "sizes_of_the_largest_moments_within_atomic_spheres_μB": {"V": 0.78}}, "structure": {"cell": {"a": 9, "b": 5.441, "c": 5.171, "beta": 124.84}, "sites": [["Mg", "2a", 0, 0, 0], ["V", "2d", 0, 0.5, 0.5], ["F", "4i", 0.2577, 0, 0.1594], ["F", "8j", 0.0476, 0.2581, 0.3097]], "relaxed_in": "r²SCAN+U (U = 1 eV on V)", "starting_structure": "a calculated one from the Alexandria database"}, "ground_state": {"method": "r²SCAN+U", "program": "dft", "energy_above_hull_meV_per_atom": 0, "band_gap_eV": 1.39, "magnetic_order": "ferromagnetic", "kind_of_order_is_decided_in_this_method": false}, "notes_on_the_results": {"notes": ["Both edges belong to the majority spin.", "The remaining notes are on the crystal's structure and ground state.", "The magnetic order is undecided, since the lowest states are too close to rank with confidence.", "The gap depends on the order: in r²SCAN+U and on the same k-points, another state, with opposed spins and no net moment, has a gap that is 0.07 eV wider."]}, "run_times": {"this_property": ["HSE06 single point with band energies (8 atoms, 4×4×4 k-mesh, bands at 2 k-points, spin-polarised): 20 s on 16 vCPUs (Intel Xeon)."]}}